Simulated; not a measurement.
{"formula": "GaNbO4", "space_group": "C2/m", "property": "a calculation that gave no result", "of": {"calculation": "a search for hops corrected in HSE06", "settings": {"ion": "O", "by": "vacancy", "directions": 1}}, "method": {"name": "a search for hops corrected in HSE06, for the crystal as relaxed in r²SCAN", "program": "dft"}, "notes": ["The remaining notes are on the crystal's structure and ground state.", "In a wide-gap oxide of Ti, V, Nb, Ta, Mo or W, the gap in r²SCAN is typically 0 to 15% below the measured edge of absorption, by our tests."], "structure": {"cell": {"a": 12.491, "b": 3.795, "c": 6.622, "beta": 107.9}, "sites": [["Ga", "4i", 0.1976, 0, 0.316], ["Nb", "4i", 0.1035, 0, 0.7323], ["O", "4i", 0.0543, 0, 0.3649], ["O", "4i", 0.1379, 0, 0.0162], ["O", "4i", 0.259, 0, 0.6454], ["O", "4i", 0.3621, 0, 0.2979]], "relaxed_in": "r²SCAN", "starting_structure": "a measured one from the Crystallography Open Database"}, "ground_state": {"method": "r²SCAN", "program": "dft", "energy_above_hull_meV_per_atom": 0, "magnetic_order": "none"}, "notes_on_the_results": {"notes": ["No barrier is given for O by vacancies, since HSE06's saddle wasn't reached in 10 steps. The search ran in the learned potential PET-MAD, in a supercell of 72 atoms that repeats every 9.5 Å, with the crystal's lattice held. The vacancy is made by removing O²⁻, against a uniform background charge. The lattice is r²SCAN's, and HSE06's own could give another barrier. r²SCAN by the DFT code ran first, and put the saddle that seems to limit the path at 0.73 eV, with no correction for the cell's size. That isn't HSE06's value. As the potential relaxes it in this supercell, without DFT, the vacancy is lowest at O3. It is 0.23 eV higher at O2, 0.79 eV higher at O4 and 0.80 eV higher at O1. In HSE06, O3 is the lowest, and O2 is 0.13 eV higher and O4 is 0.70 eV higher. Energies are counted from the vacancy's lowest form, and the potential's values, in the same supercell, are in brackets. Those come from structures that the potential relaxed and DFT didn't. The vacancy's hop calculated in HSE06 is one from O3 to O4, of 2.53 Å, with its saddle at 0.75 eV (0.82). DFT's steps broke off before they had settled the saddle at 0.75 eV, so that energy is only the last step's, and is no result. The potential's own energies, on structures that it relaxed and DFT didn't, give 0.82 eV in this supercell. Taken as they stand, DFT's give a path along b at 0.75 eV. That figure comes from a run that broke down, so it is no result. The potential's own figures are also in doubt, since the vacancy's forms shift against each other by 0.23 eV between supercells of 72 and 288 atoms. Within one search, any second potential only recalculates the energies, with no atom moved, and its figures aren't given here.", "The remaining notes are on the crystal's structure and ground state.", "The crystal's relaxation began in space group C2 with 12 atoms in the primitive cell, and ended within 0.03 Å of the higher symmetry of space group C2/m."]}, "run_times": {"this_calculation": ["HSE06 single point, 18 runs: from 18 s (12 atoms, 30 k-points) to 2.5 min (71 atoms, 1 k-point, charged cell) on 16 vCPUs (AMD EPYC), summing to 36 min.", "r²SCAN single point, 10 runs: from 13 s (12 atoms, 30 k-points) to 33 s (71 atoms, 1 k-point, charged cell) on 4 vCPUs, summing to 4.7 min.", "The learned potential PET-MAD, relaxations and nudged elastic bands for a vacancy's hops (71 atoms, at least 9 paths, minima and saddles relaxed again with 287 atoms): 26 min on 16 vCPUs (AMD EPYC).", "The learned potential PET-MAD, finite-difference Hessian to precondition DFT's steps, 4 runs (71 atoms): 61 to 64 s each on 4 vCPUs (Intel Xeon), summing to 4.2 min.", "Together these used 17 vCPU-hours."]}}